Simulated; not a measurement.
{"formula": "Sc4SbTe3", "space_group": "I4/mmm", "property": "optical response and colour of a metal", "method": {"name": "r²SCAN+rVV10", "program": "dft", "known_error": "In our tests on 21 metals, its reflectance near 633 nm missed the measured one by 4 percentage points in the median, but by 19 to 28 in copper, TiN and AuAl₂, and in an earlier test by 38 in VN."}, "notes": ["The spectrum is that of independent particles, without local fields or spin–orbit coupling. The free electrons' damping isn't calculated, but taken as 0.1 eV. The transitions between bands are smeared by 0.1 eV, and their lifetimes, which would smooth peaks and dips, are left out.", "A reflectance is a flat surface's at normal incidence, and the colour is that of its mirror reflection in daylight. They and ε are means over polarisations. The film is free-standing and has that mean ε, and the sunlight is AM1.5G. The sphere is far smaller than the wavelength, and a value for a range is a mean over photon energy. The dip is the lowest clear local minimum from 390 to 750 nm, and its place is only rough.", "The lowest plasmon is taken as the first energy at which ε₁ rises through zero with an ε₂ under 2, or under 5 if that zero is sharp. The strongest peak of energy loss can lie far higher. Over 8 eV ε₁ often grazes zero, so the plasmon can be many eV wide, and another zero could have counted. Its energy hasn't been tested against measurement."], "values": {"unscreened_plasma_energy_of_free_electrons_eV": 4.14, "least_unscreened_plasma_energy_over_polarisations_eV": 2.82, "polarisation_of_plasmon_and_onset": "across c", "lowest_plasmon_eV": 16.58, "interband_onset_eV": null, "reflectance_percent": {"450 nm": 31, "550 nm": 26, "633 nm": 26, "650 nm": 26}, "permittivity_at_633_nm": {"ε1": 4.0, "ε2": 5.7}, "dip_in_reflectance": {"wavelength_nm": 730, "reflectance_percent": 24}, "interband_ε2": {"0.5 eV": 18, "0.75 eV": 6.0, "1 eV": 3.8, "1.25 eV": 4.0, "1.5 eV": 4.0, "2 eV": 5.5, "3 eV": 8.2, "5 eV": 8.2}, "colour_CIELAB": {"L*": 58, "a*": 1, "b*": -6, "C*": 6}, "sunlight_absorbed_by_an_opaque_piece_percent": 57, "daylight_through_a_10_nm_film_percent": 56, "width_of_hyperbolic_range_eV": 0.0, "absorption_of_a_small_sphere_in_water_um2_per_um3": {"400 to 700 nm": 14, "700 to 1350 nm": 18}, "mean_interband_ε2_from_800_to_2500_nm": 5.7}, "structure": {"cell": {"a": 5.857, "c": 11.736}, "sites": [["Sc", "4c", 0, 0.5, 0], ["Sc", "4e", 0, 0, 0.2422], ["Sb", "2a", 0, 0, 0], ["Te", "2b", 0, 0, 0.5], ["Te", "4d", 0, 0.5, 0.25]], "relaxed_in": "r²SCAN+rVV10", "starting_structure": "a calculated one from the Alexandria database"}, "ground_state": {"method": "r²SCAN+rVV10", "program": "dft", "energy_above_hull_meV_per_atom": 50, "magnetic_order": "none"}, "notes_on_the_results": {"notes": ["The free electrons' plasma energy is 4.14 eV (4.7 across c and 2.8 along c). The plasmon is given for light polarised across c, where the crystal conducts best. That polarisation's ε₁ first rises through zero at 1.47 eV, but with an ε₂ of 4.4 that is too damped to count as a plasmon. With such a loss a zero counts only if its width is under a fifth of its energy, and this one's width is 0.53 eV. The lowest zero that is sharp, or has little loss, is the plasmon at 16.58 eV.", "Up to 8 eV, the mean ε₂ of the transitions between bands has local peaks of 11 at 4.2 eV and 8.6 at 6.7 eV. For light polarised across c, the ε₂ of the transitions between bands is already over 1 at 0.3 eV, the lowest energy that is looked at, so no onset is given. A clear window, in which it stays under 1 just above the plasmon, is looked for only where the plasmon lies under 5 eV.", "Between 0.5 and 5 eV, a small sphere of it in water absorbs with its most prominent peak at 1.33 eV, where its cross-section for each volume is 30 μm² per μm³ and ε is −2.7 + 4.5i for the polarisation that absorbs most. By 5 eV that cross-section has risen further, to 46. The sphere's plasmon needs ε₁ near −3.5 and a small ε₂.", "From 6.64 eV to 6.71 eV, ε₁ is negative for one polarisation and positive for another. But to count as hyperbolic it has to be larger in size than ε₂ in both, and no such range is 0.05 eV wide. Within that stretch it comes nearest at 6.69 eV, where ε is 0.23 + 8.8i across c and −0.22 + 7.9i along c."]}, "run_times": {"this_property": ["r²SCAN+rVV10 single point with independent-particle optics (8 atoms, 288 k-points, 76 empty bands): 30 min on 4 vCPUs (AMD EPYC)."]}}